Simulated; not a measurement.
{"formula": "CsNaFe2Br8", "space_group": "P-1", "property": "electric field gradients and quadrupole couplings", "method": {"name": "r²SCAN+U+rVV10 (U = 2.5 eV on Fe)", "program": "dft", "known_error": "In our tests on 74 crystals, none a known magnet or with a U, 83 quadrupole couplings lay typically 10% from the measured ones, but small ones can be far off, and in four salts with nearly degenerate d orbitals Fe's Mössbauer splittings were mostly 1.6 to 3 times too large."}, "notes": ["The gradients are for atoms at rest. Vzz is the tensor's principal value of largest size. A coupling is the size of eQVzz/h, for the isotope's tabulated quadrupole moment Q (Stone, IAEA, INDC(NDS)-0833, 2021). A site's number counts its element's sites in the structure's order.", "The gradients are those of the magnetic state, whose order, uneven filling of the orbitals or slight distortion can give a site a gradient or an asymmetry that the structure's symmetry forbids. Where it makes a site's atoms differ, the largest is given. An NQR line leaves out the hyperfine field of that order, which would split it.", "The remaining notes are on the crystal's structure and ground state.", "In our tests on five chlorides and bromides, the gap in r²SCAN with a U was up to 1.5 eV too narrow.", "r²SCAN+U+rVV10 can choose the wrong magnetic order, or give one to a crystal that really has none."], "values": {"sites": {"Cs": {"Vzz_1e21_V_per_m2": 6.85, "asymmetry": 0.73, "isotope": "133Cs", "quadrupole_coupling_size_MHz": 0.569, "highest_NQR_line_MHz": 0.115}, "Na": {"Vzz_1e21_V_per_m2": -0.26, "asymmetry": 0.11, "isotope": "23Na", "quadrupole_coupling_size_MHz": 0.659, "highest_NQR_line_MHz": 0.33}, "Fe": {"Vzz_1e21_V_per_m2": -1.53, "asymmetry": 0.45}, "Br1": {"Vzz_1e21_V_per_m2": 21.7, "asymmetry": 0.13, "Vzz_axis": "towards a neighbouring Fe", "isotope": "79Br", "quadrupole_coupling_size_MHz": 162, "highest_NQR_line_MHz": 81.1}, "Br2": {"Vzz_1e21_V_per_m2": 22.4, "asymmetry": 0.21, "Vzz_axis": "towards a neighbouring Fe", "isotope": "79Br", "quadrupole_coupling_size_MHz": 167, "highest_NQR_line_MHz": 84.1}, "Br3": {"Vzz_1e21_V_per_m2": 22.1, "asymmetry": 0.08, "Vzz_axis": "towards a neighbouring Fe", "isotope": "79Br", "quadrupole_coupling_size_MHz": 165, "highest_NQR_line_MHz": 82.7}, "Br4": {"Vzz_1e21_V_per_m2": 21.8, "asymmetry": 0.14, "Vzz_axis": "towards a neighbouring Fe", "isotope": "79Br", "quadrupole_coupling_size_MHz": 163, "highest_NQR_line_MHz": 81.7}}}, "structure": {"cell": {"a": 6.621, "b": 6.765, "c": 10.234, "alpha": 80.78, "beta": 78.7, "gamma": 70.58}, "sites": [["Cs", "1a", 0, 0, 0], ["Na", "1b", 0, 0, 0.5], ["Fe", "2i", 0.4249, 0.3989, 0.2879], ["Br", "2i", 0.1956, 0.6937, 0.717], ["Br", "2i", 0.2717, 0.2594, 0.492], ["Br", "2i", 0.2922, 0.771, 0.2781], ["Br", "2i", 0.3701, 0.2856, 0.0958]], "relaxed_in": "r²SCAN+U+rVV10 (U = 2.5 eV on Fe)", "starting_structure": "a calculated one from the Alexandria database"}, "ground_state": {"method": "r²SCAN+U+rVV10", "program": "dft", "energy_above_hull_meV_per_atom": 36, "magnetic_order": "antiferromagnetic"}, "notes_on_the_results": {"notes": ["By Löwdin's projections, Br2's p orbital along the axis of Vzz holds 1.72 electrons, and the two across it 1.90 each on average; Br3's p orbital along the axis of Vzz holds 1.72 electrons, and the two across it 1.89 each on average; Br4's p orbital along the axis of Vzz holds 1.71 electrons, and the two across it 1.88 each on average. These counts move charge from anions to cations, so they compare only between sites with like neighbours, and to about 0.03 electron. In our tests an imbalance of under 0.2 electron followed the gradient poorly.", "The remaining notes are on the crystal's structure and ground state.", "The crystal's relaxation began in space group C2/m with 12 atoms in the primitive cell, and didn't keep that symmetry."]}, "run_times": {"this_property": ["r²SCAN+U+rVV10 single point with electric field gradients (24 atoms, 48 k-points, spin-polarised): 75 s on 16 vCPUs (Intel Xeon).", "r²SCAN+U+rVV10 single point (24 atoms, 48 k-points, spin-polarised): 86 s on 16 vCPUs (Intel Xeon).", "Together these used 43 vCPU-minutes."]}}